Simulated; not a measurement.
{"formula": "La4NiRh3", "space_group": "Pmm2", "property": "relaxed structure and formation energy", "method": {"name": "r²SCAN", "program": "dft", "known_error": "On alloys and other crystals with few anions or none in our tests, it missed measured formation enthalpies by 0.05 eV per atom and volumes by 1.5% on average. Its competing phases and elements may have used one too. Put on one zero, their energies agreed within 0.13 meV per atom in nine of ten, but about one magnetic run in fifty ended in another state."}, "notes": ["A learned potential took the relaxation's first steps, and DFT finished it. No distortion of lower symmetry was looked for, except any that an order of spins or orbitals brings, so the crystal may be unstable against one.", "The hull is built from a list of measured and predicted phases of these elements, in the same method. Most of those were relaxed by a learned potential and then loosely by DFT, which in a few left the potential's cell as it was.", "In our tests the cohesive energies of 22 transition metals missed by 0.4 eV per atom on average, and a compound carries its elements' errors in proportion.", "The states at the Fermi level are averaged over about 0.1 eV.", "A label such as La1 counts that element's sites, in the structure's order.", "The formation energy is relative to double hcp La, ferromagnetic fcc Ni and fcc Rh.", "Our list of phases has no other structure of this formula, so none was compared."], "structure": {"cell": {"a": 3.978, "b": 4.155, "c": 11.353}, "sites": [["La", "1a", 0, 0, 0], ["La", "1b", 0, 0.5, 0.2723], ["La", "1c", 0.5, 0, 0.4986], ["La", "1d", 0.5, 0.5, 0.7731], ["Ni", "1a", 0, 0, 0.7118], ["Rh", "1b", 0, 0.5, 0.5596], ["Rh", "1c", 0.5, 0, 0.2283], ["Rh", "1d", 0.5, 0.5, 0.0408]], "relaxed_in": "r²SCAN", "before_relaxation": {"source": "a calculated one from the Alexandria database", "space_group": "Pmm2", "cell": {"a": 4.002, "b": 4.216, "c": 11.285}, "sites": [["La", "1a", 0, 0, 0], ["La", "1b", 0, 0.5, 0.2739], ["La", "1c", 0.5, 0, 0.4996], ["La", "1d", 0.5, 0.5, 0.7738], ["Ni", "1a", 0, 0, 0.7149], ["Rh", "1b", 0, 0.5, 0.5585], ["Rh", "1c", 0.5, 0, 0.229], ["Rh", "1d", 0.5, 0.5, 0.0411]]}}, "values": {"formation_energy_eV_per_atom": -0.658, "energy_above_hull_meV_per_atom": 20, "cohesive_energy_eV_per_atom": 5.25, "band_gap_eV": 0.0, "states_at_fermi_level_per_eV_per_atom": 0.42, "unenhanced_sommerfeld_coefficient_mJ_per_K2_per_mol_of_atoms": 0.99, "density_g_per_cm3": 8.17, "volume_Å3_per_atom": 23.46, "magnetic_order": "none", "dimensions_of_bonding": 3, "is_polar": true, "nearest_neighbours_Å": {"Ni–Rh": 2.7, "La–Rh": 2.91, "La–Ni": 2.96}, "neighbours": {"La1": "6 Rh (4 at 2.91 and 2 at 3.27 Å), 1 Ni at 3.27 Å and 6 La (2 at 3.72 and 4 at 3.86 Å)", "La2": "7 Rh (4 at 2.92, 1 at 3.26 and 2 at 3.30 Å) and 6 La (2 at 3.72 and 4 at 3.86 Å)", "La3": "5 Rh (4 at 2.96 and 1 at 3.07 Å), 2 Ni at 3.13 Å and 8 La (2 at 3.75, 4 at 3.86 and 2 at 3.98 Å)", "La4": "4 Ni at 2.96 Å, 3 Rh (1 at 3.04 and 2 at 3.14 Å) and 8 La (2 at 3.75, 4 at 3.86 and 2 at 3.98 Å)", "Ni": "2 Rh at 2.70 Å and 7 La (4 at 2.96, 2 at 3.13 and 1 at 3.27 Å)", "Rh1": "2 Ni at 2.70 Å and 7 La (4 at 2.96, 2 at 3.14 and 1 at 3.26 Å)", "Rh2 and Rh3": "7 La at 2.91 to 3.30 Å and 2 Rh at 2.97 Å"}, "shortest_distances_of_other_pairs_Å": {"Ni–Ni": 3.98}, "lowest_mixture_of_other_formulas": [{"formula": "La4Rh3", "space_group": "I-43d", "share_of_atoms": 0.492, "formation_energy_eV_per_atom": -0.736, "structure_is_from": "the Materials Project"}, {"formula": "LaRh", "space_group": "P6_3/mmc", "share_of_atoms": 0.328, "formation_energy_eV_per_atom": -0.812, "structure_is_from": "Alexandria"}, {"formula": "La7Ni16", "space_group": "I-42m", "share_of_atoms": 0.18, "formation_energy_eV_per_atom": -0.278, "structure_is_from": "the Materials Project"}], "energy_above_that_mixture_meV_per_atom": 20}, "notes_on_the_results": {"notes": ["The relaxed crystal is itself among the listed phases, one from Alexandria.", "No lower state came from starting with parallel spins."]}, "run_times": {"relaxation_and_ground_state": ["The learned potential PET-OMat, first guess at the structure, which DFT may not use (8 atoms): 12 s on 4 vCPUs (Intel Xeon).", "r²SCAN single point, 4 runs (8 atoms): from 20 s (196 k-points, spin-polarised, light settings) to 72 s (486 k-points) on 4 vCPUs, summing to 2.4 min.", "r²SCAN single point (8 atoms, 196 k-points, spin-polarised, light settings): 33 s on 16 vCPUs (Intel Xeon).", "r²SCAN relaxation, 2 runs (8 atoms): 42 s (200 k-points, 6 steps) and 3.1 min (486 k-points, 5 steps) on 4 vCPUs (Intel Xeon).", "r²SCAN single point with band energies (8 atoms, 240 k-points, bands at 216 k-points): 60 s on 4 vCPUs (Intel Xeon 6975P-C).", "Together these used 38 vCPU-minutes."]}}